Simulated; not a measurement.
{"formula": "Fe3Rh3Ir2", "space_group": "Pmmm", "property": "orbital make-up of the electronic states", "method": {"name": "r²SCAN, with Löwdin's projections of the states", "program": "our DFT code", "known_error": "In our tests on 61 crystals, our DFT code and VASP agreed within 0.05 eV on a centre and 1 point on a share nine times in ten, but another choice of orbitals often changes a share by 10 to 60% of itself, and typically moves a centre by 0.1 eV, or by 0.3 for an early metal's d and 0.7 for a metal's p."}, "notes": ["Our DFT code projects the states on free atoms' orbitals, made orthogonal by Löwdin's method, and our own script averages over energy, so counts and shares are approximate.", "A shell's centre is the mean energy of the middle 80% of its filled states, over all its element's atoms, and its marks are the means around their 10% and 90% points. Its count includes its share of the bonds, so a formally empty shell has one too.", "Energies are from the Fermi level, and states are counted down to −12 eV. A shell may have gaps between its marks, so its centre is a mean and needn't be a level. Weight in a distant band can pull a mark far out, and the centre too.", "Densities of states are of both spins, and are converged to about 5%, except beside narrow peaks and in dips. Those at the Fermi level are averaged over about 0.1 eV, so beside a steep edge they take in its tail.", "The rest of the states lies in shells that aren't named, such as most elements' outer s, or in no orbital, as between the atoms. Most metals' empty p shells aren't projected on, so their neighbours' counts and shares take in part of that weight.", "These states are calculated without spin–orbit coupling, which would split Ir 5d.", "The remaining notes are on the crystal's structure and ground state.", "r²SCAN puts the magnetic metals Cr, Fe and Co too low in energy beside many of their compounds, so one that has been made can seem unstable, most of all where that element is among its competing phases.", "r²SCAN can give a metal moments that are too large, or that the real one lacks, and can choose the wrong order."], "values": {"filled_shells": {"Fe 3d": {"electrons_per_atom": 6.5, "centre_eV": -3.65, "lower_mark_eV": -5.6, "upper_mark_eV": -1.1}, "Rh 4d": {"electrons_per_atom": 8.3, "centre_eV": -2.97, "lower_mark_eV": -5.5, "upper_mark_eV": -0.7}, "Ir 5d": {"electrons_per_atom": 8.0, "centre_eV": -3.23, "lower_mark_eV": -5.6, "upper_mark_eV": -0.7}}, "states_at_the_fermi_level_per_eV_per_atom": 0.75, "mean_states_per_eV_per_atom_in_ranges_from_the_fermi_level": {"−1.5 to 0 eV": 1.12, "−0.3 to 0 eV": 0.85, "0 to 0.3 eV": 0.7, "0 to 1.5 eV": 1.09}, "shares_at_the_fermi_level_percent": {"Rh 4d": 40, "Ir 5d": 24, "Fe 3d": 23, "the rest": 13}, "states_at_the_fermi_level_per_eV_per_atom_of_its_element": {"Fe 3d": 0.46, "Rh 4d": 0.8, "Ir 5d": 0.73}}, "structure": {"cell": {"a": 3.866, "b": 3.878, "c": 7.153}, "sites": [["Fe", "1a", 0, 0, 0], ["Fe", "1c", 0, 0, 0.5], ["Fe", "1f", 0.5, 0.5, 0], ["Rh", "1h", 0.5, 0.5, 0.5], ["Rh", "2r", 0, 0.5, 0.2412], ["Ir", "2s", 0.5, 0, 0.2411]], "relaxed_in": "r²SCAN", "starting_structure": "a calculated one from the Alexandria database"}, "ground_state": {"method": "r²SCAN", "program": "our DFT code", "energy_above_hull_meV_per_atom": 71, "magnetic_order": "antiferromagnetic"}, "notes_on_the_results": {"notes": ["Within 1.5 eV of the Fermi level the density of states, per eV and atom and averaged over about 0.1 eV, is highest (1.81) at +1.40 eV. Within 1.5 eV of the Fermi level it is lowest (0.70) at +0.20 eV."]}, "run_times": {"this_property": ["Our DFT code, r²SCAN single point with density of states (16 atoms, 245 k-points, 1,296-point k-mesh for the density of states, spin-polarised): 2.6 min on 16 vCPUs (AMD EPYC)."]}}